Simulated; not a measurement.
{"formula": "SrSn2Te3", "space_group": "Immm", "property": "band gap under pressure", "method": {"name": "r²SCAN+rVV10, from cells of slightly less and more volume with the shape and atoms relaxed, at 0 K", "program": "dft", "known_error": "In our tests of r²SCAN on nine mostly stiff crystals without moments, the gap's dE/d ln V was on average 1.0 eV from the measured one and its dE/dP 7 meV per GPa, though a soft crystal's error per GPa can be many times that."}, "notes": ["The slopes leave out spin–orbit coupling, which can change them.", "The remaining notes are on the crystal's structure and ground state.", "Without spin–orbit coupling, a narrow gap in r²SCAN+rVV10 of a compound of Sb, Te, Hg or Tl can be too wide as well as too narrow.", "With spin–orbit coupling a gap in r²SCAN+rVV10 is usually too narrow, so it needn't be nearer the real one than the gap without."], "values": {"gap_slope_with_pressure_meV_per_GPa": -57.9, "gap_slope_with_log_volume_eV": 2.46, "least_direct_gap_slope_with_log_volume_eV": 2.55, "hydrostatic_bulk_modulus_GPa": 42.4}, "structure": {"cell": {"a": 4.565, "b": 6.447, "c": 13.784}, "sites": [["Sr", "2a", 0, 0, 0], ["Sn", "4i", 0, 0, 0.3347], ["Te", "2d", 0.5, 0, 0.5], ["Te", "4j", 0.5, 0, 0.1741]], "relaxed_in": "r²SCAN+rVV10", "starting_structure": "a calculated one from the Alexandria database"}, "ground_state": {"method": "r²SCAN+rVV10", "program": "dft", "energy_above_hull_meV_per_atom": 41, "band_gap_eV": 0.77, "band_gap_with_spin_orbit_eV": 0.67, "magnetic_order": "none"}, "notes_on_the_results": {"notes": ["With 2% less and more volume (steps of 0.02 in ln V), and the shape and atoms relaxed, the pressure changes by +0.89 and −0.81 GPa, which is a bulk modulus of 42.4 GPa. Each 1% of volume changes a by 0.35%, b by 0.33% and c by 0.32%.", "The r²SCAN+rVV10 gap changes by −50 meV when squeezed and by +48 meV when stretched, so dE/d ln V is 2.46 eV and dE/dP is −57.9 meV per GPa.", "The least direct gap changes by −52 meV when squeezed and by +50 meV when stretched, so its dE/d ln V is 2.55 eV and its dE/dP is −60.0 meV per GPa."]}, "run_times": {"this_property": ["r²SCAN+rVV10 relaxation in a fixed cell, 6 runs (6 atoms, 192 k-points): from 7 s (1 step) to 10 s (3 steps) on 16 vCPUs (AMD EPYC), summing to 52 s.", "r²SCAN+rVV10 single point with band energies, 3 runs (6 atoms, bands at 48 k-points): from 9 s (120 k-points) to 14 s (135 k-points) on 4 vCPUs (AMD EPYC), summing to 36 s.", "Together these used 16 vCPU-minutes."]}}